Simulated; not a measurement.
{"formula": "Ba2InSbSe5", "space_group": "Cmc2_1", "property": "relaxed structure and ground state", "method": {"name": "r²SCAN", "program": "dft", "spin_orbit_shift_from": {"band gap": "r²SCAN+SOC", "formation energy": "r²SCAN+SOC"}, "in_general": "The crystal is relaxed with density functional theory in a plane-wave PAW code, using r²SCAN, a meta-GGA functional, with spin. DFT starts from a learned potential's guess (PET-MAD or PET-OMat) where that lies near the starting structure, and from the starting structure too where the guess goes far. A few collinear magnetic orders are tried wherever a moment survives, and the relaxation keeps the starting symmetry unless such an order lowers it. All this is at 0 K, for perfectly ordered crystals, without zero-point energy, spin–orbit coupling, a Hubbard U or long-range dispersion forces."}, "structure": {"cell": {"a": 4.322, "b": 19.209, "c": 13.271}, "sites": [["Ba", "4a", 0, 0.1132, 0], ["Ba", "4a", 0, 0.1295, 0.3789], ["In", "4a", 0, 0.4389, 0.241], ["Sb", "4a", 0, 0.2182, 0.6647], ["Se", "4a", 0, 0.0439, 0.6309], ["Se", "4a", 0, 0.2828, 0.0246], ["Se", "4a", 0, 0.3112, 0.319], ["Se", "4a", 0, 0.3533, 0.6868], ["Se", "4a", 0, 0.4967, 0.9099]], "relaxed_in": "r²SCAN", "starting_structure": "a measured one from the Crystallography Open Database", "before_relaxation": {"space_group": "Cmc2_1", "cell": {"a": 4.305, "b": 18.968, "c": 13.034}, "sites": [["Ba", "4a", 0, 0.1133, 0], ["Ba", "4a", 0, 0.128, 0.3789], ["In", "4a", 0, 0.4389, 0.238], ["Sb", "4a", 0, 0.2205, 0.6642], ["Se", "4a", 0, 0.0442, 0.6281], ["Se", "4a", 0, 0.2834, 0.0225], ["Se", "4a", 0, 0.3099, 0.3173], ["Se", "4a", 0, 0.3561, 0.6868], ["Se", "4a", 0, 0.4982, 0.9101]]}}, "values": {"volume_Å3_per_atom": 30.6, "density_g_per_cm3": 5.46, "formation_energy_eV_per_atom": -1.395, "cohesive_energy_eV_per_atom": 3.8, "band_gap_eV": 1.15, "least_direct_gap_eV": 1.63, "formation_energy_with_spin_orbit_eV_per_atom": -1.391, "band_gap_with_spin_orbit_eV": 1.12, "magnetic_order": "none"}, "measured": ["Measured at 153 K: a = 4.305 Å, b = 18.968 Å and c = 13.034 Å (Hao et al., Journal of Solid State Chemistry, 2012; COD 1562734). The relaxed volume is 3.5% larger. In the measured cell, the relaxed fractional coordinates put every atom within 0.06 Å of its measured place."], "notes_on_the_results": {"notes": ["Relaxed Ba₂InSbSe₅: space group Cmc2_1, 18 atoms in the primitive cell, 30.60 Å³ per atom, 5.46 g/cm³", "Neighbours: Ba1 and Ba2 have 8 Se at 3.27 to 3.73 Å. In has 4 Se (1 at 2.56, 2 at 2.63 and 1 at 2.66 Å) [InSe₄ tetrahedron, angles 96 to 115°]. Sb has 6 Se at 2.61 to 3.38 Å. Se1 has 2 In at 2.63 Å (111° apart), 1 Sb at 3.38 Å and 2 Ba at 3.48 and 3.73 Å. Se2 has 2 Sb at 2.85 Å (99° apart) and 3 Ba (1 at 3.27 and 2 at 3.35 Å). Se3 has 1 In at 2.66 Å, 2 Sb at 3.03 Å and 3 Ba (2 at 3.54 and 1 at 3.58 Å). Se4 has 1 Sb at 2.61 Å and 4 Ba (2 at 3.35 and 2 at 3.36 Å). Se5 has 1 In at 2.56 Å and 4 Ba (2 at 3.27 and 2 at 3.33 Å). The shortest In–Sb distance is 3.85 Å.", "Formation energy: −1.395 eV per atom, from bcc Ba (space group Im-3m), tetragonal In (space group I4/mmm), rhombohedral Sb (space group R-3m) and trigonal Se (space group P3_121).", "Magnetism: no moments survive from a start with parallel spins.", "Band gap (r²SCAN): 1.15 eV, indirect, from a point near k = (0.27, 0.95, 0.01) to Γ. The least direct gap is 1.63 eV, at Γ. Here k is in the reciprocal axes of the conventional cell.", "Band gap in r²SCAN, with spin–orbit coupling: 1.12 eV, against 1.15 eV without it. With it the least direct gap is 1.59 eV.", "In r²SCAN the coupling raises the formation energy by 0.004 eV per atom, to −1.391."]}, "run_times": {"this_calculation": ["r²SCAN single point, 3 runs (18 atoms): from 32 s (10 k-points) to 61 s (20 k-points, spin-polarised) on 4 vCPUs, summing to 2.5 min.", "r²SCAN relaxation (18 atoms, 20 k-points, 7 steps): 13 s on 16 vCPUs (AMD EPYC).", "r²SCAN single point with band energies, 3 runs (18 atoms, 20 k-points): from 13 s (bands at 27 k-points) to 24 s (bands at 30 k-points) on 16 vCPUs (AMD EPYC), summing to 55 s.", "r²SCAN+SOC single point with band energies (18 atoms, 10 k-points, bands at 11 k-points): 35 s on 16 vCPUs (AMD EPYC).", "Together these used 38 vCPU-minutes."]}}